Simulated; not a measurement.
{"formula": "K3Nb3O6(BO3)2", "space_group": "P31m", "property": "Bader charges", "method": {"name": "r²SCAN, with Bader's analysis of the density", "program": "our DFT code", "known_error": "In our tests on over 100 crystals, our DFT code's and VASP's mean charges of an element differed by 0.01 e in the median, and by about 0.3 e at most, in perchlorates, where our DFT code's match a calculation with all the electrons."}, "notes": ["Sites are numbered by element in the order of the structure's list, and are given only where an element's atoms differ by 0.05 e or more.", "A Bader charge is not an oxidation state: in a salt it's usually smaller, and in an alloy it also counts how the atoms share the space.", "Our own script averages the atoms' charges, and gives any maximum of the density on a bond between two like atoms of a non-metal or metalloid to those atoms.", "The remaining notes are on the crystal's structure and ground state.", "The gap in r²SCAN is typically 20 to 30% too narrow, by our tests."], "values": {"mean_charges_e": {"K": 0.87, "Nb": 2.92, "B": 2.41, "O": -1.35}, "charges_of_unlike_sites_e": {"O1": -1.21, "O2": -1.18, "O3": -1.51}, "mean_basin_volumes_Å3": {"K": 18.2, "Nb": 8.9, "B": 1.8, "O": 15.0}}, "structure": {"cell": {"a": 8.802, "c": 3.954}, "sites": [["K", "3c", 0.4039, 0, 0], ["Nb", "3c", 0.7538, 0, 0.4809], ["B", "2b", "1/3", "2/3", 0.5172], ["O", "3c", 0.1796, 0, 0.5126], ["O", "3c", 0.7379, 0, 0.0157], ["O", "6d", 0.1879, 0.6847, 0.5177]], "relaxed_in": "r²SCAN", "starting_structure": "a calculated one from the Materials Project"}, "ground_state": {"method": "r²SCAN", "program": "our DFT code", "energy_above_hull_meV_per_atom": 0, "magnetic_order": "none"}, "run_times": {"this_property": ["Our DFT code, r²SCAN single point with Bader charges (20 atoms, 192 k-points): 44 s on 4 vCPUs (AMD EPYC)."]}}